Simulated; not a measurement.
{"formula": "NbRu6In5", "space_group": "Cmmm", "property": "relaxed structure and formation energy", "method": {"name": "r²SCAN", "program": "dft", "known_error": "On alloys and other crystals with few anions or none in our tests, it missed measured formation enthalpies by 0.05 eV per atom and volumes by 1.5% on average. Its competing phases and elements may have used any of our builds. Put on one zero, their energies agreed within 0.13 meV per atom in nine of ten, but about one magnetic run in fifty ended in another state."}, "notes": ["A learned potential took the relaxation's first steps, and DFT finished it. No distortion of lower symmetry was looked for, except any that an order of spins or orbitals brings, so the crystal may be unstable against one.", "The hull is built from a list of measured and predicted phases of these elements, in the same method. Most of those were relaxed by a learned potential and then loosely by DFT, which in a few left the potential's cell as it was.", "In our tests the cohesive energies of 22 transition metals missed by 0.4 eV per atom on average, and a compound carries its elements' errors in proportion.", "The states at the Fermi level are averaged over about 0.1 eV.", "A label such as Ru1 counts that element's sites, in the structure's order.", "The formation energy is relative to bcc Nb, hcp Ru and tetragonal In.", "Our list of phases has no other structure of this formula, so none was compared."], "structure": {"cell": {"a": 4.509, "b": 13.506, "c": 6.403}, "sites": [["Nb", "2a", 0, 0, 0], ["Ru", "4l", 0, 0.5, 0.2454], ["Ru", "8n", 0, 0.164, 0.2459], ["In", "2d", 0, 0, 0.5], ["In", "4i", 0, 0.3341, 0], ["In", "4j", 0, 0.3332, 0.5]], "relaxed_in": "r²SCAN", "before_relaxation": {"source": "a guess, made by putting other elements into a known structure and scaling its cell", "space_group": "Cmmm", "cell": {"a": 4.579, "b": 13.66, "c": 6.463}, "sites": [["Nb", "2a", 0, 0, 0], ["Ru", "4l", 0, 0.5, 0.2589], ["Ru", "8n", 0, 0.1706, 0.2522], ["In", "2d", 0, 0, 0.5], ["In", "4i", 0, 0.3373, 0], ["In", "4j", 0, 0.3351, 0.5]]}}, "values": {"formation_energy_eV_per_atom": -0.125, "energy_above_hull_meV_per_atom": 105, "cohesive_energy_eV_per_atom": 4.81, "band_gap_eV": 0.0, "states_at_fermi_level_per_eV_per_atom": 0.62, "unenhanced_sommerfeld_coefficient_mJ_per_K2_per_mol_of_atoms": 1.46, "density_g_per_cm3": 10.85, "volume_Å3_per_atom": 16.25, "magnetic_order": "none", "dimensions_of_bonding": 3, "is_polar": false, "nearest_neighbours_Å": {"Nb–Ru": 2.72, "Ru–In": 2.74}, "neighbours": {"Nb": "8 Ru (4 at 2.72 and 4 at 2.75 Å) and 6 In (4 at 3.18 and 2 at 3.20 Å)", "Ru1": "6 In (2 at 2.74 and 4 at 2.78 Å), 2 Nb at 2.75 Å and 6 Ru (1 at 3.14, 4 at 3.16 and 1 at 3.26 Å)", "Ru2": "1 Nb at 2.72 Å, 7 In (3 at 2.75, 3 at 2.78 and 1 at 2.80 Å) and 6 Ru at 3.15 to 3.25 Å", "In1": "8 Ru (4 at 2.75 and 4 at 2.78 Å), 4 In at 3.19 Å and 2 Nb at 3.20 Å", "In2": "8 Ru (2 at 2.74, 4 at 2.75 and 2 at 2.78 Å), 2 Nb at 3.18 Å and 4 In at 3.20 Å", "In3": "8 Ru (6 at 2.78 and 2 at 2.80 Å) and 6 In (2 at 3.18, 2 at 3.19 and 2 at 3.20 Å)"}, "lowest_mixture_of_other_formulas": [{"formula": "RuIn3", "space_group": "P4_2/mnm", "share_of_atoms": 0.444, "formation_energy_eV_per_atom": -0.243, "structure_is_from": "the Materials Project"}, {"formula": "Ru2NbIn", "space_group": "Fm-3m", "share_of_atoms": 0.333, "formation_energy_eV_per_atom": -0.368, "structure_is_from": "the Materials Project"}, {"formula": "Ru", "share_of_atoms": 0.222}], "energy_above_that_mixture_meV_per_atom": 105}, "notes_on_the_results": {"notes": ["No lower state came from starting with parallel or opposed spins."]}, "run_times": {"relaxation_and_ground_state": ["The learned potential PET-MAD, first guess at the structure, which DFT may not use (12 atoms): 12 s on 4 vCPUs (AMD EPYC).", "r²SCAN single point, 9 runs (12 atoms): from 11 s (160 k-points, light settings) to 35 s (160 k-points, spin-polarised, light settings) on 4 vCPUs (AMD EPYC), summing to 3.5 min.", "r²SCAN single point, 3 runs: from 12 s (12 atoms, 160 k-points, spin-polarised, light settings) to 15 s (24 atoms, 80 k-points, spin-polarised, light settings) on 16 vCPUs (AMD EPYC), summing to 40 s.", "r²SCAN relaxation (12 atoms, 192 k-points, 5 steps): 13 s on 16 vCPUs (AMD EPYC).", "r²SCAN single point with band energies (12 atoms, 216 k-points, bands at 214 k-points): 13 s on 16 vCPUs (AMD EPYC).", "Together these used 32 vCPU-minutes."]}}